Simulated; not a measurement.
{"formula": "SrIrGa3", "space_group": "I4mm", "property": "Bader charges", "method": {"name": "r²SCAN, with Bader's analysis of the density", "program": "our DFT code", "known_error": "In our tests on over 100 crystals, our DFT code's and VASP's mean charges of an element differed by 0.01 e in the median, and by about 0.3 e at most, in perchlorates, where our DFT code's match a calculation with all the electrons."}, "notes": ["Sites are numbered by element in the order of the structure's list, and are given only where an element's atoms differ by 0.05 e or more.", "A Bader charge is not an oxidation state: in a salt it's usually smaller, and in an alloy it also counts how the atoms share the space.", "Our own script averages the atoms' charges, and gives any maximum of the density on a bond between two like atoms of a non-metal or metalloid to those atoms.", "Electrons between the atoms, as in an electride, count as an atom's unless the density has a maximum there.", "The values leave out spin–orbit coupling."], "values": {"mean_charges_e": {"Sr": 1.4, "Ir": -1.44, "Ga": 0.01}, "charges_of_unlike_sites_e": {"Ga1": -0.3, "Ga2": 0.17}, "mean_basin_volumes_Å3": {"Sr": 18.3, "Ir": 26.9, "Ga": 18.8}}, "structure": {"cell": {"a": 4.391, "c": 10.542}, "sites": [["Sr", "2a", 0, 0, 0], ["Ir", "2a", 0, 0, 0.3675], ["Ga", "2a", 0, 0, 0.5992], ["Ga", "4b", 0, 0.5, 0.2545]], "relaxed_in": "r²SCAN", "starting_structure": "a calculated one from the Open Quantum Materials Database"}, "ground_state": {"method": "r²SCAN", "program": "our DFT code", "energy_above_hull_meV_per_atom": 44, "magnetic_order": "none"}, "notes_on_the_results": {"notes": ["The remaining notes are on the crystal's structure and ground state.", "Another structure of this formula, one from Alexandria in space group Cmcm, lies 23 meV per atom below the crystal."]}, "run_times": {"this_property": ["Our DFT code, r²SCAN single point with Bader charges (5 atoms, 864 k-points): 29 s on 4 vCPUs (Intel Xeon)."]}}